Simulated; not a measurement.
{"material": "ZrPt₃ on AlN(0001)", "family": "contacts to nitride semiconductors", "design": {"semiconductor": "AlN", "face": "(0001)", "contact": "ZrPt3"}, "name": "ZrPt₃ on AlN(0001)", "semiconductor": "AlN", "semiconductor_face": "(0001)", "contact": "ZrPt3", "contact_structure": "relaxed from COD 1522858", "contact_space_group": "Pm-3m", "spin": "none, so any magnetic order is left out", "terminating_element": null, "segregated_element": null, "method": "Periodic cells of alternating semiconductor and contact, each with two interfaces and its own orientation of the contact, which takes the strain. The learned potential PET-MAD chose each cell's endings and arrangement. Our DFT code then relaxed all but the semiconductor's middle in r²SCAN (PAW, 480 eV). A barrier joins r²SCAN's Fermi level to the bulk's HSE06 band edges through the electrostatic potential in that middle, with spin–orbit coupling in the valence edge. It is the named face's, and the interface energy is the mean of that face's and the opposite one's. The interface energy is against the bulk semiconductor and the strained contact, whose strain energy is the learned potential's, at the chemical potentials given, which are in the middle of any range that is left free, and against the pure element for any added atoms. That with no reservoir has each cell at the potentials that favour it least, of those that the two crystals allow. A relaxation has settled once its forces are under 0.12 eV/Å and the next step promises under 0.03 eV, or once they are under 0.35 eV/Å and two steps have gained under 0.03 eV.", "check_against_measurements": {"summary": "This method failed its comparison with measurements on such contacts. Against published electron barriers of 13 contacts on GaN and AlN, it was 1.16 eV off (root mean square), though studies of n-type and p-type layers differ by more than that among themselves. Within one study, the difference between two contacts was 1.00 eV off, which is worse than the 0.42 eV of predicting none. AlGaN₂, BN, most compounds and interface energies are unchecked. That comparison came before the search was made to favour stoichiometric faces, and a rerun of most of its cases was still worse than predicting none. The calculated gaps of GaN and AlN are 3.15 and 5.61 eV, against a measured 3.43 (Liu et al., MRS Proceedings) and 6.02 (Physical Review B 82, 075208, 2010). So these values are this method's, and aren't known to be a real contact's.", "properties": {}}, "notes": ["on this polar face the barrier is rough, as the potential's slope in the semiconductor's middle is followed in a straight line to the face", "every interface is clean and at 0 K; the search lets the outer 3 to 4 Å of each crystal mix, which for a reactive metal can take up most or all of the contact, as that may be only 11 Å thick", "the search is short and can miss the lowest arrangement, and the barriers have no image lowering or band bending", "the k-mesh is shifted to leave out the zone's centre, so states at a band's very edge aren't sampled; a negative barrier means that the Fermi level lies in the band, and its size is rough", "VASP supplied the band edges' small steps from the k-mesh to the true extrema, and the spin–orbit shift", "in choosing the cells, any more or less N than a stoichiometric face has was priced at whichever end of the semiconductor's range of chemical potentials favours it least", "the search could add or remove outer atoms, so the element that meets the contact needn't be the one that usually ends this face"], "electron_barrier_eV": 3.49, "hole_barrier_eV": 2.12, "hse06_band_gap_eV": 5.61, "interface_energy_J_per_m2": 2.0, "interface_energy_with_no_reservoir_J_per_m2": 2.21, "values_are": "means over the cells", "cells_without_a_result": 0, "barrier_standard_error_eV": 0.19, "barrier_standard_error_is": "from the 0.27 eV by which such a contact's cells usually scatter", "chemical_potentials_against_the_elements_eV": {"Al": -1.63, "N": -1.63, "Zr": -2.22, "Pt": -0.74}, "cells": [{"contact_face": "(100)", "contact_strains_percent": [-1.7, -5.4], "area_angstrom2": 75.2, "formula": "Al81N81Pt58Zr20", "electron_barrier_eV": 3.49, "hole_barrier_eV": 2.12, "interface_energy_J_per_m2": 1.9, "rough_electron_barrier_at_the_opposite_face_eV": 2.32, "k_mesh": [6, 2, 1], "largest_force_eV_per_angstrom": 0.019, "relaxation_settled": true, "thickest_mixed_layer_angstrom": 0.0, "contact_atoms": 78, "contact_atoms_over_3.6_angstrom_from_the_semiconductors": 59, "structure_from_the_learned_potential": {"lattice_angstrom": [[0.0, 5.38, 0.0], [-13.977, -2.69, 0.0], [4.81, -0.852, 39.394]], "species": ["Pt", "Pt", "Pt", "Pt", "Pt", "Pt", "Pt", "Pt", "Pt", "Pt", "Pt", "Pt", "Zr", "Pt", "Pt", "Zr", "Zr", "Zr", "Zr", "N", "N", "N", "N", "N", "N", "N", "N", "N", "Al", "Al", "Al", "Al", "Al", "Al", "Al", "Al", "Al", "N", "N", "N", "N", "N", "N", "N", "N", "N", "Al", "Al", "Al", "Al", "Al", "Al", "Al", "Al", "Al", "N", "N", "N", "N", "N", "N", "N", "N", "N", "Al", "Al", "Al", "Al", "Al", "Al", "Al", "Al", "Al", "N", "N", "N", "N", "N", "N", "N", "N", "N", "Al", "Al", "Al", "Al", "Al", "Al", "Al", "Al", "Al", "N", "N", "N", "N", "N", "N", "N", "N", "N", "Al", "Al", "Al", "Al", "Al", "Al", "Al", "Al", "Al", "N", "N", "N", "N", "N", "N", "N", "N", "N", "Al", "Al", "Al", "Al", "Al", "Al", "Al", "Al", "Al", "N", "N", "N", "N", "N", "N", "N", "N", "N", "Al", "Al", "Al", "Al", "Al", "Al", "Al", "Al", "Al", "N", "N", "N", "N", "N", "N", "N", "N", "N", "Al", "Al", "Al", "Al", "Al", "Al", "Al", "Al", "Al", "N", "N", "N", "N", "N", "N", "N", "N", "N", "Al", "Al", "Al", "Al", "Al", "Al", "Al", "Al", "Al", "Pt", "Pt", "Pt", "Pt", "Pt", "Pt", "Pt", "Pt", "Pt", "Pt", "Pt", "Pt", "Zr", "Pt", "Zr", "Pt", "Zr", "Zr", "Zr", "Pt", "Pt", "Pt", "Pt", "Pt", "Pt", "Pt", "Pt", "Pt", "Pt", "Pt", "Pt", "Pt", "Pt", "Pt", "Zr", "Zr", "Zr", "Zr", "Zr", "Pt", "Pt", "Pt", "Pt", "Pt", "Pt", "Pt", "Pt", "Pt", "Pt", "Pt", "Pt", "Pt", "Pt", "Pt", "Zr", "Zr", "Zr", "Zr", "Zr"], "cartesian_positions_angstrom": [[-8.264, 1.374, -14.518], [-2.602, 4.063, -14.515], [-2.606, 1.383, -14.502], [-8.258, -1.308, -14.508], [-5.431, 4.053, -14.449], [-5.435, 1.363, -14.449], [-11.022, -1.298, -14.366], [-13.818, -1.298, -14.364], [-11.022, 1.406, -14.358], [-13.818, 1.405, -14.355], [-6.966, 2.688, -12.493], [-3.9, -0.002, -12.491], [-12.42, 0.052, -12.447], [-9.574, 0.072, -12.413], [-1.3, 2.76, -12.409], [-6.668, 0.011, -12.291], [-4.197, 2.702, -12.291], [-1.106, 0.086, -12.232], [-9.751, 2.779, -12.228], [-0.04, -0.008, -10.335], [-10.83, 2.682, -10.334], [-7.828, 2.69, -10.332], [-3.047, 0.001, -10.328], [-12.423, 0.004, -10.283], [-9.32, -0.018, -10.214], [-1.551, 2.672, -10.21], [-6.272, -0.002, -10.209], [-4.598, 2.688, -10.208], [-12.423, 1.815, -9.72], [-6.226, 1.826, -9.714], [-4.646, -0.864, -9.712], [-13.971, -0.899, -9.683], [-10.876, -0.9, -9.684], [-3.074, 1.762, -9.62], [-7.797, -0.928, -9.621], [-1.554, 4.429, -9.601], [-9.318, 1.737, -9.6], [-12.423, 1.801, -7.822], [-6.223, 1.809, -7.806], [-4.648, -0.881, -7.804], [-10.877, -0.903, -7.79], [-13.97, -0.904, -7.79], [-9.317, 1.787, -7.748], [-1.553, 4.478, -7.748], [-7.776, -0.91, -7.753], [-3.094, 1.78, -7.752], [-6.209, 0.01, -7.192], [-4.663, 2.699, -7.192], [-12.424, 0.006, -7.187], [-10.881, 2.692, -7.167], [-13.967, -2.688, -7.167], [-9.328, -0.016, -7.147], [-1.543, 2.674, -7.148], [-7.758, 2.684, -7.142], [-3.113, -0.006, -7.142], [-12.424, 0.003, -5.293], [-9.322, -0.004, -5.27], [-10.875, 2.688, -5.282], [-6.211, 0.002, -5.294], [-7.764, 2.686, -5.266], [-3.106, -0.004, -5.266], [-4.66, 2.692, -5.294], [0.004, -0.001, -5.282], [-1.549, 2.686, -5.27], [0.004, 1.792, -4.672], [-10.876, -0.898, -4.672], [-12.424, 1.791, -4.672], [-7.762, -0.895, -4.674], [-9.32, 1.792, -4.67], [-4.664, 4.481, -4.675], [-6.207, 1.791, -4.675], [-1.55, 4.482, -4.67], [-3.11, 1.794, -4.674], [0.0, 1.793, -2.781], [-10.871, -0.897, -2.781], [-12.424, 1.793, -2.781], [-7.765, -0.897, -2.781], [-9.318, 1.793, -2.781], [-4.659, 4.483, -2.781], [-6.212, 1.793, -2.781], [-1.553, 4.483, -2.781], [-3.106, 1.793, -2.781], [-12.424, 0.0, -2.193], [-9.318, 0.0, -2.193], [-10.871, 2.69, -2.193], [-6.212, 0.0, -2.193], [-7.765, 2.69, -2.193], [-3.106, 0.0, -2.193], [-4.659, 2.69, -2.193], [0.0, 0.0, -2.193], [-1.553, 2.69, -2.193], [-12.424, 0.0, -0.294], [-9.318, 0.0, -0.294], [-10.871, 2.69, -0.294], [-6.212, 0.0, -0.294], [-7.765, 2.69, -0.294], [-3.106, 0.0, -0.294], [-4.659, 2.69, -0.294], [0.0, 0.0, -0.294], [-1.553, 2.69, -0.294], [0.0, 1.793, 0.294], [-10.871, -0.897, 0.294], [-12.424, 1.793, 0.294], [-7.765, -0.897, 0.294], [-9.318, 1.793, 0.294], [-4.659, 4.483, 0.294], [-6.212, 1.793, 0.294], [-1.553, 4.483, 0.294], [-3.106, 1.793, 0.294], [0.0, 1.793, 2.193], [-10.871, -0.897, 2.193], [-12.424, 1.793, 2.193], [-7.765, -0.897, 2.193], [-9.318, 1.793, 2.193], [-4.659, 4.483, 2.193], [-6.212, 1.793, 2.193], [-1.553, 4.483, 2.193], [-3.106, 1.793, 2.193], [-12.424, 0.0, 2.781], [-9.318, 0.0, 2.781], [-10.871, 2.69, 2.781], [-6.212, 0.0, 2.781], [-7.765, 2.69, 2.781], [-3.106, 0.0, 2.781], [-4.659, 2.69, 2.781], [0.0, 0.0, 2.781], [-1.553, 2.69, 2.781], [-12.423, 0.0, 4.683], [-9.318, -0.0, 4.684], [-10.871, 2.69, 4.684], [-6.211, 0.001, 4.685], [-7.764, 2.69, 4.689], [-3.108, 0.001, 4.684], [-4.659, 2.69, 4.688], [0.0, -0.001, 4.685], [-1.554, 2.69, 4.687], [0.002, 1.794, 5.265], [-10.872, -0.896, 5.268], [-12.422, 1.792, 5.268], [-7.764, -0.893, 5.265], [-9.32, 1.792, 5.268], [-4.659, 4.485, 5.27], [-6.211, 1.792, 5.272], [-1.556, 4.485, 5.266], [-3.107, 1.792, 5.272], [-13.973, -0.894, 7.171], [-7.764, -0.89, 7.171], [-1.557, 4.488, 7.172], [-10.87, -0.896, 7.175], [-12.422, 1.792, 7.175], [-9.32, 1.794, 7.176], [-6.208, 1.791, 7.186], [-4.66, -0.893, 7.18], [-3.108, 1.79, 7.184], [-7.767, 2.698, 7.734], [-1.55, 2.695, 7.736], [0.001, 0.002, 7.743], [-10.873, 2.693, 7.756], [-9.32, -0.0, 7.754], [-12.42, -0.0, 7.759], [-4.656, 2.699, 7.754], [-6.213, -0.005, 7.764], [-3.109, -0.004, 7.767], [-7.762, 2.699, 9.644], [-13.973, 2.687, 9.655], [-1.553, 2.695, 9.649], [-10.866, 2.688, 9.675], [-12.431, -0.008, 9.682], [-9.322, -0.005, 9.676], [-4.656, 2.694, 9.678], [-3.102, -0.012, 9.7], [-6.223, -0.011, 9.698], [-6.226, 1.809, 10.229], [-9.306, 1.807, 10.268], [-3.088, 1.806, 10.251], [-0.012, 1.793, 10.285], [-12.432, 1.8, 10.303], [-1.533, 4.478, 10.309], [-10.867, -0.898, 10.349], [-7.784, -0.91, 10.336], [-4.671, 4.479, 10.41], [-9.004, 3.248, 12.545], [-0.629, 3.223, 12.554], [-6.17, 3.251, 12.525], [-0.643, 0.524, 12.552], [-11.823, -2.118, 12.541], [-11.773, 0.57, 12.537], [-8.997, 0.543, 12.553], [-3.447, 3.253, 12.532], [-6.163, 0.526, 12.522], [-3.47, 0.536, 12.524], [-7.584, 1.88, 14.61], [-2.038, 1.874, 14.62], [-10.43, 1.878, 14.503], [-13.254, 1.878, 14.648], [-13.167, -0.812, 14.515], [-10.352, -0.811, 14.662], [-4.811, 1.85, 14.478], [-2.128, 4.563, 14.516], [-7.508, -0.812, 14.514], [-0.644, 0.526, 16.666], [-11.801, 0.53, 16.669], [-6.19, 0.529, 16.625], [-3.441, 3.216, 16.624], [-8.978, 3.219, 16.67], [-3.438, 0.529, 16.628], [-0.644, 3.218, 16.667], [-8.978, 0.529, 16.671], [-6.19, 3.218, 16.622], [-11.798, -2.16, 16.669], [-2.023, 1.87, 18.745], [-13.197, 1.872, 18.729], [-7.604, 1.873, 18.756], [-4.815, -0.817, 18.685], [-10.399, -0.816, 18.736], [-2.018, 4.56, 18.699], [-13.211, -0.817, 18.708], [-7.602, -0.818, 18.704], [-4.82, 1.874, 18.712], [-10.388, 1.874, 18.712], [-0.622, 0.523, 20.794], [-11.799, 0.528, 20.787], [-6.219, 0.53, 20.802], [-3.424, 3.216, 20.778], [-8.995, 3.22, 20.816], [-3.422, 0.526, 20.779], [-0.619, 3.216, 20.795], [-8.993, 0.53, 20.817], [-6.218, 3.22, 20.804], [-11.797, -2.164, 20.788], [-1.999, 1.868, 22.848], [-13.218, 1.868, 22.852], [-7.609, 1.882, 22.934], [-4.847, -0.817, 22.83], [-10.368, -0.817, 22.838], [-2.048, 4.558, 22.867], [-13.169, -0.822, 22.866], [-7.606, -0.805, 22.909], [-4.804, 1.873, 22.861], [-10.416, 1.874, 22.866]]}, "structure_relaxed_in_r2scan": {"lattice_angstrom": [[0.0, 5.38, 0.0], [-13.977, -2.69, 0.0], [4.802, -0.852, 39.473]], "species": ["Pt", "Pt", "Pt", "Pt", "Pt", "Pt", "Pt", "Pt", "Pt", "Pt", "Pt", "Pt", "Zr", "Pt", "Pt", "Zr", "Zr", "Zr", "Zr", "N", "N", "N", "N", "N", "N", "N", "N", "N", "Al", "Al", "Al", "Al", "Al", "Al", "Al", "Al", "Al", "N", "N", "N", "N", "N", "N", "N", "N", "N", "Al", "Al", "Al", "Al", "Al", "Al", "Al", "Al", "Al", "N", "N", "N", "N", "N", "N", "N", "N", "N", "Al", "Al", "Al", "Al", "Al", "Al", "Al", "Al", "Al", "N", "N", "N", "N", "N", "N", "N", "N", "N", "Al", "Al", "Al", "Al", "Al", "Al", "Al", "Al", "Al", "N", "N", "N", "N", "N", "N", "N", "N", "N", "Al", "Al", "Al", "Al", "Al", "Al", "Al", "Al", "Al", "N", "N", "N", "N", "N", "N", "N", "N", "N", "Al", "Al", "Al", "Al", "Al", "Al", "Al", "Al", "Al", "N", "N", "N", "N", "N", "N", "N", "N", "N", "Al", "Al", "Al", "Al", "Al", "Al", "Al", "Al", "Al", "N", "N", "N", "N", "N", "N", "N", "N", "N", "Al", "Al", "Al", "Al", "Al", "Al", "Al", "Al", "Al", "N", "N", "N", "N", "N", "N", "N", "N", "N", "Al", "Al", "Al", "Al", "Al", "Al", "Al", "Al", "Al", "Pt", "Pt", "Pt", "Pt", "Pt", "Pt", "Pt", "Pt", "Pt", "Pt", "Pt", "Pt", "Zr", "Pt", "Zr", "Pt", "Zr", "Zr", "Zr", "Pt", "Pt", "Pt", "Pt", "Pt", "Pt", "Pt", "Pt", "Pt", "Pt", "Pt", "Pt", "Pt", "Pt", "Pt", "Zr", "Zr", "Zr", "Zr", "Zr", "Pt", "Pt", "Pt", "Pt", "Pt", "Pt", "Pt", "Pt", "Pt", "Pt", "Pt", "Pt", "Pt", "Pt", "Pt", "Zr", "Zr", "Zr", "Zr", "Zr"], "cartesian_positions_angstrom": [[-8.259, 1.389, -14.472], [-2.61, 4.08, -14.467], [-2.617, 1.4, -14.459], [-8.253, -1.292, -14.464], [-5.435, 4.077, -14.401], [-5.436, 1.387, -14.4], [-11.029, -1.296, -14.367], [-13.815, -1.293, -14.368], [-11.031, 1.413, -14.352], [-13.811, 1.415, -14.347], [-6.992, 2.715, -12.428], [-3.879, 0.029, -12.426], [-12.421, 0.036, -12.432], [-9.572, 0.066, -12.368], [-1.295, 2.756, -12.366], [-6.667, 0.034, -12.279], [-4.204, 2.725, -12.279], [-1.049, 0.08, -12.277], [-9.819, 2.768, -12.277], [-0.049, -0.003, -10.323], [-10.821, 2.687, -10.324], [-7.781, 2.694, -10.269], [-3.091, 0.004, -10.269], [-12.423, 0.003, -10.289], [-9.323, -0.008, -10.183], [-1.548, 2.682, -10.183], [-6.279, 0.0, -10.19], [-4.592, 2.691, -10.19], [-12.424, 1.821, -9.74], [-6.209, 1.822, -9.693], [-4.662, -0.868, -9.692], [-13.976, -0.896, -9.694], [-10.871, -0.896, -9.693], [-3.069, 1.766, -9.614], [-7.802, -0.924, -9.614], [-1.572, 4.444, -9.614], [-9.299, 1.754, -9.614], [-12.423, 1.801, -7.819], [-6.214, 1.803, -7.774], [-4.658, -0.886, -7.773], [-10.878, -0.901, -7.782], [-13.969, -0.901, -7.782], [-9.315, 1.794, -7.741], [-1.556, 4.484, -7.741], [-7.778, -0.906, -7.731], [-3.093, 1.784, -7.732], [-6.212, 0.007, -7.181], [-4.659, 2.697, -7.182], [-12.424, 0.007, -7.196], [-10.88, 2.694, -7.179], [-13.967, -2.686, -7.179], [-9.33, -0.009, -7.158], [-1.54, 2.681, -7.158], [-7.757, 2.685, -7.147], [-3.114, -0.005, -7.147], [-12.424, 0.006, -5.29], [-9.325, -0.002, -5.267], [-10.875, 2.69, -5.281], [-6.212, 0.002, -5.277], [-7.765, 2.687, -5.26], [-3.106, -0.003, -5.26], [-4.659, 2.691, -5.278], [0.004, 0.0, -5.281], [-1.546, 2.688, -5.268], [0.006, 1.793, -4.679], [-10.877, -0.897, -4.679], [-12.424, 1.793, -4.678], [-7.764, -0.895, -4.678], [-9.321, 1.793, -4.676], [-4.662, 4.482, -4.676], [-6.208, 1.792, -4.676], [-1.55, 4.483, -4.676], [-3.106, 1.795, -4.678], [0.0, 1.793, -2.781], [-10.871, -0.897, -2.781], [-12.424, 1.793, -2.781], [-7.765, -0.897, -2.781], [-9.318, 1.793, -2.781], [-4.659, 4.483, -2.781], [-6.212, 1.793, -2.781], [-1.553, 4.483, -2.781], [-3.106, 1.793, -2.781], [-12.424, 0.0, -2.193], [-9.318, 0.0, -2.193], [-10.871, 2.69, -2.193], [-6.212, 0.0, -2.193], [-7.765, 2.69, -2.193], [-3.106, 0.0, -2.193], [-4.659, 2.69, -2.193], [0.0, 0.0, -2.193], [-1.553, 2.69, -2.193], [-12.424, 0.0, -0.294], [-9.318, 0.0, -0.294], [-10.871, 2.69, -0.294], [-6.212, 0.0, -0.294], [-7.765, 2.69, -0.294], [-3.106, 0.0, -0.294], [-4.659, 2.69, -0.294], [0.0, 0.0, -0.294], [-1.553, 2.69, -0.294], [0.0, 1.793, 0.294], [-10.871, -0.897, 0.294], [-12.424, 1.793, 0.294], [-7.765, -0.897, 0.294], [-9.318, 1.793, 0.294], [-4.659, 4.483, 0.294], [-6.212, 1.793, 0.294], [-1.553, 4.483, 0.294], [-3.106, 1.793, 0.294], [0.0, 1.793, 2.193], [-10.871, -0.897, 2.193], [-12.424, 1.793, 2.193], [-7.765, -0.897, 2.193], [-9.318, 1.793, 2.193], [-4.659, 4.483, 2.193], [-6.212, 1.793, 2.193], [-1.553, 4.483, 2.193], [-3.106, 1.793, 2.193], [-12.424, 0.0, 2.781], [-9.318, 0.0, 2.781], [-10.871, 2.69, 2.781], [-6.212, 0.0, 2.781], [-7.765, 2.69, 2.781], [-3.106, 0.0, 2.781], [-4.659, 2.69, 2.781], [0.0, 0.0, 2.781], [-1.553, 2.69, 2.781], [-12.422, -0.001, 4.675], [-9.317, -0.003, 4.675], [-10.87, 2.689, 4.677], [-6.21, -0.003, 4.675], [-7.763, 2.688, 4.68], [-3.106, -0.002, 4.675], [-4.657, 2.688, 4.679], [0.001, -0.001, 4.677], [-1.552, 2.689, 4.679], [0.004, 1.792, 5.273], [-10.87, -0.897, 5.276], [-12.422, 1.79, 5.275], [-7.764, -0.896, 5.273], [-9.319, 1.789, 5.272], [-4.657, 4.483, 5.274], [-6.21, 1.787, 5.272], [-1.553, 4.484, 5.274], [-3.104, 1.788, 5.274], [-13.971, -0.896, 7.168], [-7.763, -0.896, 7.17], [-1.554, 4.485, 7.17], [-10.869, -0.896, 7.173], [-12.422, 1.788, 7.171], [-9.317, 1.785, 7.166], [-6.206, 1.781, 7.169], [-4.657, -0.896, 7.172], [-3.104, 1.782, 7.171], [-7.763, 2.685, 7.743], [-1.55, 2.689, 7.751], [0.004, 0.0, 7.763], [-10.868, 2.689, 7.765], [-9.317, -0.004, 7.778], [-12.42, -0.003, 7.781], [-4.655, 2.69, 7.754], [-6.21, -0.011, 7.78], [-3.106, -0.009, 7.784], [-7.75, 2.675, 9.624], [-13.963, 2.686, 9.659], [-1.566, 2.684, 9.639], [-10.854, 2.681, 9.653], [-12.434, -0.012, 9.688], [-9.319, -0.012, 9.689], [-4.658, 2.682, 9.642], [-3.097, -0.021, 9.705], [-6.217, -0.024, 9.698], [-6.21, 1.804, 10.248], [-9.297, 1.816, 10.294], [-3.105, 1.805, 10.264], [-0.025, 1.798, 10.316], [-12.412, 1.805, 10.314], [-1.52, 4.465, 10.313], [-10.87, -0.915, 10.358], [-7.779, -0.942, 10.328], [-4.665, 4.451, 10.399], [-9.029, 3.283, 12.558], [-0.637, 3.235, 12.583], [-6.182, 3.274, 12.544], [-0.653, 0.539, 12.59], [-11.823, -2.103, 12.56], [-11.789, 0.59, 12.572], [-9.03, 0.579, 12.587], [-3.475, 3.261, 12.562], [-6.163, 0.555, 12.567], [-3.498, 0.552, 12.56], [-7.606, 1.919, 14.695], [-2.048, 1.905, 14.708], [-10.43, 1.9, 14.537], [-13.257, 1.896, 14.729], [-13.198, -0.795, 14.546], [-10.378, -0.797, 14.736], [-4.828, 1.871, 14.55], [-2.126, 4.587, 14.552], [-7.542, -0.781, 14.551], [-0.654, 0.543, 16.743], [-11.814, 0.551, 16.741], [-6.202, 0.546, 16.693], [-3.455, 3.241, 16.694], [-8.994, 3.239, 16.747], [-3.455, 0.543, 16.691], [-0.656, 3.234, 16.742], [-8.996, 0.549, 16.741], [-6.201, 3.244, 16.686], [-11.812, -2.14, 16.742], [-2.031, 1.886, 18.829], [-13.213, 1.89, 18.819], [-7.623, 1.889, 18.836], [-4.828, -0.8, 18.779], [-10.41, -0.798, 18.823], [-2.033, 4.576, 18.768], [-13.217, -0.799, 18.774], [-7.616, -0.8, 18.772], [-4.83, 1.892, 18.758], [-10.411, 1.892, 18.775], [-0.633, 0.54, 20.887], [-11.812, 0.544, 20.887], [-6.225, 0.546, 20.885], [-3.433, 3.232, 20.872], [-9.012, 3.235, 20.902], [-3.434, 0.543, 20.871], [-0.633, 3.232, 20.885], [-9.012, 0.546, 20.899], [-6.225, 3.234, 20.883], [-11.812, -2.148, 20.884], [-2.017, 1.886, 22.95], [-13.226, 1.886, 22.956], [-7.618, 1.891, 23.0], [-4.845, -0.804, 22.935], [-10.397, -0.802, 22.944], [-2.05, 4.576, 22.966], [-13.194, -0.804, 22.971], [-7.618, -0.795, 22.975], [-4.815, 1.886, 22.968], [-10.425, 1.887, 22.975]]}}, {"contact_face": "(110)", "contact_strains_percent": [3.0, -5.4], "area_angstrom2": 66.8, "formula": "Al72N72Pt45Zr16", "electron_barrier_eV": 3.49, "hole_barrier_eV": 2.12, "interface_energy_J_per_m2": 2.1, "rough_electron_barrier_at_the_opposite_face_eV": 2.83, "k_mesh": [6, 2, 1], "largest_force_eV_per_angstrom": 0.017, "relaxation_settled": true, "thickest_mixed_layer_angstrom": 0.0, "contact_atoms": 61, "contact_atoms_over_3.6_angstrom_from_the_semiconductors": 45, "structure_from_the_learned_potential": {"lattice_angstrom": [[0.0, 5.38, 0.0], [-12.424, 0.0, 0.0], [0.191, -0.784, 37.966]], "species": ["Zr", "Pt", "Pt", "Pt", "Zr", "Zr", "Pt", "Pt", "Pt", "Pt", "Pt", "Pt", "Pt", "Zr", "Pt", "Zr", "Pt", "Zr", "Zr", "N", "N", "N", "N", "N", "N", "N", "N", "Al", "Al", "Al", "Al", "Al", "Al", "Al", "Al", "N", "N", "N", "N", "N", "N", "N", "N", "Al", "Al", "Al", "Al", "Al", "Al", "Al", "Al", "N", "N", "N", "N", "N", "N", "N", "N", "Al", "Al", "Al", "Al", "Al", "Al", "Al", "Al", "N", "N", "N", "N", "N", "N", "N", "N", "Al", "Al", "Al", "Al", "Al", "Al", "Al", "Al", "N", "N", "N", "N", "N", "N", "N", "N", "Al", "Al", "Al", "Al", "Al", "Al", "Al", "Al", "N", "N", "N", "N", "N", "N", "N", "N", "Al", "Al", "Al", "Al", "Al", "Al", "Al", "Al", "N", "N", "N", "N", "N", "N", "N", "N", "Al", "Al", "Al", "Al", "Al", "Al", "Al", "Al", "N", "N", "N", "N", "N", "N", "N", "N", "Al", "Al", "Al", "Al", "Al", "Al", "Al", "Al", "N", "N", "N", "N", "N", "N", "N", "N", "Al", "Al", "Al", "Al", "Al", "Al", "Al", "Al", "Pt", "Pt", "Pt", "Pt", "Pt", "Pt", "Zr", "Zr", "Zr", "Pt", "Pt", "Pt", "Pt", "Pt", "Pt", "Pt", "Pt", "Pt", "Pt", "Pt", "Pt", "Zr", "Zr", "Zr", "Pt", "Pt", "Pt", "Pt", "Pt", "Pt", "Pt", "Pt", "Pt", "Zr", "Zr", "Zr", "Pt", "Pt", "Pt", "Pt", "Pt", "Pt"], "cartesian_positions_angstrom": [[-1.701, 2.808, -15.478], [-1.74, 0.116, -15.487], [-10.154, 0.121, -15.474], [-5.906, 0.112, -15.469], [-10.14, 2.808, -15.406], [-5.856, 2.803, -15.323], [-3.748, 1.425, -14.128], [-3.763, 4.18, -14.115], [-8.034, 4.214, -14.114], [-8.016, 1.396, -14.102], [-12.159, 4.18, -13.96], [-12.163, 1.45, -13.955], [-1.835, 2.856, -12.658], [-5.671, 0.118, -12.552], [-10.202, 2.799, -12.486], [-9.996, 0.115, -12.449], [-4.809, 2.78, -12.144], [-1.548, 0.175, -12.089], [-7.445, 2.813, -12.032], [-0.092, 5.36, -10.415], [-6.211, 0.015, -10.365], [-3.011, 5.362, -10.359], [-9.359, 0.019, -10.352], [-1.552, 2.647, -10.301], [-10.852, 2.688, -10.296], [-4.66, 2.671, -10.071], [-7.74, 2.712, -10.0], [-12.416, 1.785, -9.78], [-10.94, 4.461, -9.729], [-4.6, 4.495, -9.701], [-3.068, 1.763, -9.689], [-9.354, 1.808, -9.649], [-7.788, 4.558, -9.612], [-1.553, 4.374, -9.599], [-6.18, 1.764, -9.544], [-12.419, 1.782, -7.839], [-10.887, 4.487, -7.826], [-4.652, 4.503, -7.794], [-3.09, 1.778, -7.778], [-9.34, 1.786, -7.761], [-7.771, 4.525, -7.748], [-1.548, 4.461, -7.748], [-6.202, 1.775, -7.695], [-10.89, 2.691, -7.191], [-12.421, 0.007, -7.184], [-7.778, 2.695, -7.181], [-4.635, 2.696, -7.173], [-1.539, 2.659, -7.172], [-3.103, 0.0, -7.16], [-9.345, 0.007, -7.158], [-6.2, 5.372, -7.124], [-9.329, -0.002, -5.273], [-10.88, 2.694, -5.292], [-6.209, 5.371, -5.252], [-7.771, 2.692, -5.282], [-3.103, 5.376, -5.273], [-4.65, 2.693, -5.277], [0.002, 0.002, -5.29], [-1.546, 2.682, -5.28], [-10.877, 4.481, -4.675], [0.002, 1.791, -4.675], [-7.771, 4.48, -4.672], [-9.323, 1.797, -4.682], [-4.654, 4.48, -4.666], [-6.212, 1.797, -4.682], [-1.549, 4.479, -4.681], [-3.102, 1.791, -4.676], [-10.871, 4.483, -2.781], [0.0, 1.793, -2.781], [-7.765, 4.483, -2.781], [-9.318, 1.793, -2.781], [-4.659, 4.483, -2.781], [-6.212, 1.793, -2.781], [-1.553, 4.483, -2.781], [-3.106, 1.793, -2.781], [-9.318, 0.0, -2.193], [-10.871, 2.69, -2.193], [-6.212, 5.38, -2.193], [-7.765, 2.69, -2.193], [-3.106, 5.38, -2.193], [-4.659, 2.69, -2.193], [0.0, 0.0, -2.193], [-1.553, 2.69, -2.193], [-9.318, 0.0, -0.294], [-10.871, 2.69, -0.294], [-6.212, 5.38, -0.294], [-7.765, 2.69, -0.294], [-3.106, 5.38, -0.294], [-4.659, 2.69, -0.294], [0.0, 0.0, -0.294], [-1.553, 2.69, -0.294], [-10.871, 4.483, 0.294], [0.0, 1.793, 0.294], [-7.765, 4.483, 0.294], [-9.318, 1.793, 0.294], [-4.659, 4.483, 0.294], [-6.212, 1.793, 0.294], [-1.553, 4.483, 0.294], [-3.106, 1.793, 0.294], [-10.871, 4.483, 2.193], [0.0, 1.793, 2.193], [-7.765, 4.483, 2.193], [-9.318, 1.793, 2.193], [-4.659, 4.483, 2.193], [-6.212, 1.793, 2.193], [-1.553, 4.483, 2.193], [-3.106, 1.793, 2.193], [-9.318, 0.0, 2.781], [-10.871, 2.69, 2.781], [-6.212, 5.38, 2.781], [-7.765, 2.69, 2.781], [-3.106, 5.38, 2.781], [-4.659, 2.69, 2.781], [0.0, 0.0, 2.781], [-1.553, 2.69, 2.781], [-9.317, 0.0, 4.683], [-10.87, 2.69, 4.682], [-6.212, 5.379, 4.684], [-7.765, 2.692, 4.69], [-3.109, 5.382, 4.686], [-4.66, 2.69, 4.683], [0.002, 0.002, 4.686], [-1.554, 2.686, 4.681], [-10.868, 4.482, 5.267], [0.002, 1.798, 5.27], [-7.765, 4.489, 5.275], [-9.319, 1.791, 5.268], [-4.662, 4.482, 5.27], [-6.211, 1.791, 5.269], [-1.554, 4.48, 5.256], [-3.109, 1.797, 5.271], [-1.554, 4.474, 7.152], [-10.869, 4.48, 7.173], [-9.317, 1.788, 7.176], [-6.212, 1.788, 7.176], [-4.659, 4.48, 7.178], [-12.418, 1.806, 7.182], [-7.765, 4.497, 7.187], [-3.113, 1.803, 7.184], [-0.008, 5.379, 7.723], [-3.096, 5.379, 7.731], [-7.764, 2.696, 7.734], [-1.555, 2.694, 7.759], [-9.33, 0.0, 7.773], [-10.854, 2.693, 7.768], [-6.201, 5.379, 7.775], [-4.675, 2.693, 7.77], [-0.039, 0.0, 9.616], [-3.061, 5.377, 9.628], [-7.764, 2.704, 9.636], [-9.367, 5.372, 9.703], [-6.171, 5.372, 9.707], [-1.557, 2.677, 9.701], [-10.812, 2.684, 9.707], [-4.72, 2.684, 9.71], [-12.394, 1.795, 10.25], [-3.142, 1.794, 10.262], [-7.772, 4.524, 10.305], [-9.255, 1.776, 10.315], [-4.58, 4.502, 10.326], [-10.955, 4.499, 10.325], [-6.275, 1.775, 10.316], [-1.542, 4.462, 10.316], [-12.032, 3.4, 12.446], [-7.806, 0.738, 12.46], [-3.588, 3.393, 12.461], [-11.966, 0.71, 12.513], [-7.811, 3.363, 12.506], [-3.648, 0.709, 12.519], [-5.731, 4.714, 13.69], [-9.884, 4.714, 13.695], [-1.596, 4.712, 13.768], [-5.704, 2.032, 13.868], [-9.907, 2.032, 13.86], [-1.592, 2.021, 13.912], [-7.802, 0.669, 15.324], [-11.934, 3.369, 15.351], [-3.673, 3.368, 15.36], [-7.801, 3.364, 15.344], [-11.938, 0.673, 15.356], [-3.673, 0.673, 15.365], [-9.861, 4.713, 16.732], [-1.591, 4.709, 16.751], [-5.743, 4.713, 16.735], [-9.87, 2.022, 16.703], [-1.592, 2.02, 16.713], [-5.74, 2.022, 16.714], [-7.803, 3.365, 18.196], [-11.938, 3.368, 18.19], [-3.672, 3.366, 18.198], [-7.801, 0.678, 18.198], [-11.936, 0.676, 18.191], [-3.668, 0.676, 18.2], [-9.865, 2.022, 19.627], [-1.589, 2.023, 19.602], [-5.744, 2.021, 19.663], [-9.852, 4.712, 19.618], [-1.599, 4.712, 19.633], [-5.744, 4.711, 19.607], [-7.809, 0.685, 21.062], [-11.941, 0.681, 21.026], [-3.665, 0.678, 21.03], [-7.806, 3.357, 21.057], [-11.938, 3.367, 21.027], [-3.66, 3.365, 21.033]]}, "structure_relaxed_in_r2scan": {"lattice_angstrom": [[0.0, 5.38, 0.0], [-12.424, 0.0, 0.0], [0.186, -0.763, 37.899]], "species": ["Zr", "Pt", "Pt", "Pt", "Zr", "Zr", "Pt", "Pt", "Pt", "Pt", "Pt", "Pt", "Pt", "Zr", "Pt", "Zr", "Pt", "Zr", "Zr", "N", "N", "N", "N", "N", "N", "N", "N", "Al", "Al", "Al", "Al", "Al", "Al", "Al", "Al", "N", "N", "N", "N", "N", "N", "N", "N", "Al", "Al", "Al", "Al", "Al", "Al", "Al", "Al", "N", "N", "N", "N", "N", "N", "N", "N", "Al", "Al", "Al", "Al", "Al", "Al", "Al", "Al", "N", "N", "N", "N", "N", "N", "N", "N", "Al", "Al", "Al", "Al", "Al", "Al", "Al", "Al", "N", "N", "N", "N", "N", "N", "N", "N", "Al", "Al", "Al", "Al", "Al", "Al", "Al", "Al", "N", "N", "N", "N", "N", "N", "N", "N", "Al", "Al", "Al", "Al", "Al", "Al", "Al", "Al", "N", "N", "N", "N", "N", "N", "N", "N", "Al", "Al", "Al", "Al", "Al", "Al", "Al", "Al", "N", "N", "N", "N", "N", "N", "N", "N", "Al", "Al", "Al", "Al", "Al", "Al", "Al", "Al", "N", "N", "N", "N", "N", "N", "N", "N", "Al", "Al", "Al", "Al", "Al", "Al", "Al", "Al", "Pt", "Pt", "Pt", "Pt", "Pt", "Pt", "Zr", "Zr", "Zr", "Pt", "Pt", "Pt", "Pt", "Pt", "Pt", "Pt", "Pt", "Pt", "Pt", "Pt", "Pt", "Zr", "Zr", "Zr", "Pt", "Pt", "Pt", "Pt", "Pt", "Pt", "Pt", "Pt", "Pt", "Zr", "Zr", "Zr", "Pt", "Pt", "Pt", "Pt", "Pt", "Pt"], "cartesian_positions_angstrom": [[-1.701, 2.798, -15.418], [-1.74, 0.104, -15.46], [-10.126, 0.109, -15.457], [-5.914, 0.105, -15.432], [-10.128, 2.8, -15.397], [-5.861, 2.796, -15.347], [-3.757, 1.413, -14.097], [-3.771, 4.173, -14.083], [-8.018, 4.206, -14.084], [-8.014, 1.386, -14.088], [-12.125, 4.173, -13.954], [-12.133, 1.432, -13.961], [-1.775, 2.819, -12.683], [-5.627, 0.096, -12.516], [-10.151, 2.78, -12.522], [-10.017, 0.102, -12.42], [-4.804, 2.771, -12.106], [-1.539, 0.152, -12.132], [-7.422, 2.786, -12.045], [-0.092, 5.365, -10.398], [-6.202, 0.018, -10.336], [-3.018, 5.368, -10.334], [-9.371, 0.017, -10.334], [-1.555, 2.664, -10.245], [-10.845, 2.692, -10.286], [-4.658, 2.676, -10.042], [-7.737, 2.708, -10.024], [-12.417, 1.794, -9.784], [-10.947, 4.458, -9.723], [-4.598, 4.5, -9.682], [-3.06, 1.764, -9.679], [-9.355, 1.81, -9.66], [-7.789, 4.557, -9.629], [-1.558, 4.394, -9.6], [-6.173, 1.764, -9.54], [-12.414, 1.783, -7.823], [-10.888, 4.488, -7.81], [-4.652, 4.506, -7.768], [-3.094, 1.78, -7.756], [-9.333, 1.787, -7.758], [-7.771, 4.52, -7.748], [-1.549, 4.472, -7.734], [-6.208, 1.777, -7.683], [-10.886, 2.69, -7.197], [-12.421, 0.011, -7.182], [-7.779, 2.696, -7.183], [-4.638, 2.696, -7.173], [-1.536, 2.665, -7.182], [-3.102, 0.004, -7.154], [-9.343, 0.007, -7.166], [-6.204, 5.373, -7.125], [-9.327, -0.001, -5.272], [-10.878, 2.695, -5.288], [-6.211, 5.372, -5.246], [-7.772, 2.694, -5.277], [-3.104, 5.378, -5.262], [-4.651, 2.694, -5.271], [0.003, 0.004, -5.281], [-1.545, 2.684, -5.278], [-10.875, 4.482, -4.678], [0.003, 1.793, -4.679], [-7.772, 4.481, -4.674], [-9.324, 1.797, -4.685], [-4.654, 4.48, -4.668], [-6.212, 1.798, -4.685], [-1.548, 4.48, -4.684], [-3.101, 1.794, -4.679], [-10.871, 4.483, -2.781], [0.0, 1.793, -2.781], [-7.765, 4.483, -2.781], [-9.318, 1.793, -2.781], [-4.659, 4.483, -2.781], [-6.212, 1.793, -2.781], [-1.553, 4.483, -2.781], [-3.106, 1.793, -2.781], [-9.318, 0.0, -2.193], [-10.871, 2.69, -2.193], [-6.212, 5.38, -2.193], [-7.765, 2.69, -2.193], [-3.106, 5.38, -2.193], [-4.659, 2.69, -2.193], [0.0, 0.0, -2.193], [-1.553, 2.69, -2.193], [-9.318, 0.0, -0.294], [-10.871, 2.69, -0.294], [-6.212, 5.38, -0.294], [-7.765, 2.69, -0.294], [-3.106, 5.38, -0.294], [-4.659, 2.69, -0.294], [0.0, 0.0, -0.294], [-1.553, 2.69, -0.294], [-10.871, 4.483, 0.294], [0.0, 1.793, 0.294], [-7.765, 4.483, 0.294], [-9.318, 1.793, 0.294], [-4.659, 4.483, 0.294], [-6.212, 1.793, 0.294], [-1.553, 4.483, 0.294], [-3.106, 1.793, 0.294], [-10.871, 4.483, 2.193], [0.0, 1.793, 2.193], [-7.765, 4.483, 2.193], [-9.318, 1.793, 2.193], [-4.659, 4.483, 2.193], [-6.212, 1.793, 2.193], [-1.553, 4.483, 2.193], [-3.106, 1.793, 2.193], [-9.318, 0.0, 2.781], [-10.871, 2.69, 2.781], [-6.212, 5.38, 2.781], [-7.765, 2.69, 2.781], [-3.106, 5.38, 2.781], [-4.659, 2.69, 2.781], [0.0, 0.0, 2.781], [-1.553, 2.69, 2.781], [-9.316, -0.002, 4.678], [-10.868, 2.688, 4.678], [-6.213, 5.378, 4.679], [-7.764, 2.691, 4.684], [-3.108, 5.379, 4.679], [-4.661, 2.688, 4.679], [0.002, -0.0, 4.679], [-1.553, 2.684, 4.675], [-10.868, 4.48, 5.27], [0.002, 1.795, 5.272], [-7.764, 4.486, 5.28], [-9.317, 1.789, 5.274], [-4.661, 4.48, 5.272], [-6.212, 1.789, 5.274], [-1.553, 4.478, 5.259], [-3.108, 1.794, 5.272], [-1.553, 4.47, 7.147], [-10.871, 4.477, 7.166], [-9.314, 1.784, 7.173], [-6.215, 1.784, 7.173], [-4.657, 4.478, 7.17], [-12.417, 1.798, 7.173], [-7.765, 4.49, 7.184], [-3.112, 1.797, 7.174], [-0.009, 5.374, 7.735], [-3.094, 5.374, 7.741], [-7.764, 2.692, 7.754], [-1.554, 2.686, 7.764], [-9.33, -0.007, 7.783], [-10.855, 2.688, 7.771], [-6.2, 5.372, 7.785], [-4.674, 2.689, 7.772], [-0.042, -0.008, 9.615], [-3.057, 5.371, 9.625], [-7.762, 2.7, 9.65], [-9.366, 5.361, 9.692], [-6.169, 5.36, 9.696], [-1.555, 2.666, 9.678], [-10.819, 2.679, 9.681], [-4.711, 2.68, 9.682], [-12.394, 1.791, 10.251], [-3.139, 1.792, 10.257], [-7.769, 4.527, 10.318], [-9.268, 1.768, 10.308], [-4.579, 4.492, 10.326], [-10.952, 4.487, 10.324], [-6.258, 1.766, 10.309], [-1.544, 4.445, 10.309], [-12.021, 3.398, 12.464], [-7.803, 0.771, 12.486], [-3.584, 3.391, 12.475], [-11.953, 0.724, 12.539], [-7.812, 3.385, 12.538], [-3.659, 0.72, 12.538], [-5.744, 4.737, 13.708], [-9.867, 4.739, 13.708], [-1.594, 4.726, 13.741], [-5.702, 2.053, 13.865], [-9.909, 2.053, 13.864], [-1.592, 2.032, 13.906], [-7.805, 0.69, 15.339], [-11.937, 3.39, 15.342], [-3.675, 3.389, 15.347], [-7.802, 3.381, 15.344], [-11.947, 0.695, 15.361], [-3.664, 0.694, 15.364], [-9.867, 4.73, 16.721], [-1.595, 4.724, 16.733], [-5.742, 4.731, 16.726], [-9.873, 2.04, 16.68], [-1.594, 2.039, 16.689], [-5.737, 2.041, 16.686], [-7.802, 3.386, 18.172], [-11.942, 3.388, 18.164], [-3.673, 3.388, 18.173], [-7.802, 0.695, 18.179], [-11.94, 0.694, 18.167], [-3.675, 0.694, 18.175], [-9.873, 2.038, 19.586], [-1.595, 2.037, 19.572], [-5.742, 2.038, 19.626], [-9.864, 4.728, 19.582], [-1.595, 4.727, 19.596], [-5.74, 4.728, 19.579], [-7.809, 0.7, 21.023], [-11.944, 0.693, 20.99], [-3.666, 0.695, 20.998], [-7.81, 3.374, 21.02], [-11.943, 3.38, 20.988], [-3.666, 3.377, 21.001]]}}], "notes_on_the_results": {"notes": ["the search could add or remove atoms at the chemical potentials given, as if from a reservoir, and the interface energy includes what that gained; had the two crystals been their only source, with pure elements left over, the same cells would give 2.21 J/m², or less if those elements reacted in turn"]}, "run_times": ["structure search with the learned potential PET-MAD, 3 runs (75 to 240 atoms): 303 to 848 s each on 16 vCPUs (Intel Xeon).", "r²SCAN relaxation in our DFT code, 2 runs (205 to 240 atoms): 695 to 1,584 s each on 16 vCPUs (AMD EPYC, Intel Xeon).", "r²SCAN single point in our DFT code (240 atoms): 2,506 s on 16 vCPUs (Intel Xeon).", "r²SCAN single point in our DFT code (205 atoms): 316 s on 16 vCPUs (Intel Xeon)."]}